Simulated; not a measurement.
{"formula": "NbGa2", "space_group": "Pnma", "property": "electric field gradients and quadrupole couplings", "method": {"name": "r²SCAN", "program": "dft", "known_error": "In our tests on 74 crystals, 83 quadrupole couplings of various elements lay typically 10% from the measured ones, and within 25% four times in five, though small ones can be far off."}, "notes": ["The gradients are for atoms at rest. Vzz is the tensor's principal value of largest size. A coupling is the size of eQVzz/h, for the isotope's tabulated quadrupole moment Q (Stone, IAEA, INDC(NDS)-0833, 2021). A site's number counts its element's sites in the structure's order."], "caution": "Some of these results are doubtful; see the notes after them.", "structure": {"cell": {"a": 5.531, "b": 3.846, "c": 9.059}, "sites": [["Nb", "4c", 0.1272, 0.25, 0.1179], ["Ga", "4c", 0.1278, 0.25, 0.4437], ["Ga", "4c", 0.1557, 0.25, 0.7798]], "relaxed_in": "r²SCAN", "starting_structure": "a guess, made by putting other elements into another crystal's structure, and relaxing or resizing it with learned potentials"}, "values": {"sites": {"Nb": {"Vzz_1e21_V_per_m2": 1.24, "asymmetry": 0.46, "isotope": "93Nb", "quadrupole_coupling_size_MHz": 9.61, "highest_NQR_line_MHz": 1.57}, "Ga1": {"Vzz_1e21_V_per_m2": -5.89, "asymmetry": 0.1, "Vzz_axis": "towards a neighbouring Nb", "isotope": "69Ga", "quadrupole_coupling_size_MHz": 24.4, "highest_NQR_line_MHz": 12.2}, "Ga2": {"Vzz_1e21_V_per_m2": 11.1, "asymmetry": 0.03, "Vzz_axis": "at 81° to its shortest bond (to Nb)", "isotope": "69Ga", "quadrupole_coupling_size_MHz": 45.9, "highest_NQR_line_MHz": 23.0}}}, "ground_state": {"method": "r²SCAN", "program": "dft", "energy_above_hull_meV_per_atom": 0, "magnetic_order": "none"}, "notes_on_the_results": {"notes": ["By Löwdin's projections, Ga1's p orbital along the axis of Vzz holds 0.83 electrons, and the two across it 0.69 each on average; Ga2's p orbital along the axis of Vzz holds 0.56 electrons, and the two across it 0.77 each on average. These counts move charge from anions to cations, so they compare only between sites with like neighbours, and to about 0.03 electron. In our tests such counts followed large changes of a gradient, but not always those of about 10%.", "At Nb, a coarser mesh of k-points may change the gradient by up to a quarter, or by 0.04 × 10²¹ V/m² where it is small.", "The remaining notes are on the crystal's structure and ground state.", "Learned potentials relaxed some other structures of this formula and put them higher, and DFT didn't calculate them, so one may still be lower."]}, "run_times": {"this_property": ["r²SCAN single point with electric field gradients, 2 runs (12 atoms): 8 s (504 k-points) and 9 s (960 k-points) on 16 vCPUs (AMD EPYC).", "r²SCAN single point (12 atoms, 504 k-points): 16 s on 16 vCPUs (AMD EPYC).", "Together these used 8.8 vCPU-minutes."]}}